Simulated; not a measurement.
{"subject": "Si₃Ge with P on 0.521% of the Si sites (1.9×10²⁰ cm⁻³)", "series": ["Dopants on 0.521% of the Si sites of Si₃Ge (1.9×10²⁰ cm⁻³)", "P on Si in Si₃Ge"], "host": {"name": "Si₃Ge", "space_group": "P-4m2", "conventional_vectors_ang": {"a": [0.0, -3.886, 0.0], "b": [3.886, 0.0, 0.0], "c": [0.0, 0.0, 5.493]}, "about": "Its lattice was relaxed beforehand in our DFT code, with r²SCAN. It's an ordered model of an alloy whose real crystals are usually disordered.", "conduction_edge_at": "M", "valence_edge_at": "Γ"}, "cell": {"about": "One neutral dopant in a periodic cell with the undoped lattice, so the dopants form an ordered array, all of them substitutional, with no pairs, clusters or compensating defects. It doesn't show whether so much can be dissolved, or how much of it would be active in a real sample. In particular, one neutral dopant can't form a negative DX centre by taking another's electron.", "formula": "Ge64Si191P", "nearest_dopants_apart_ang": 19.0, "vectors_ang": [[0.0, 15.542, 10.985], [15.542, 0.0, -10.985], [0.0, 15.542, -10.985]]}, "structure": {"method": "r²SCAN in VASP 6.6.1 (our patched build), on a k-mesh of 3×3×3, through Γ, with our own optimiser. PBEsol first relaxed 12 starts with no symmetry in a cell of 64 atoms: the dopant on each of the 2 distinct sites, and on the best one or two, with its neighbours moved out or in, with a bond broken in either of two ways, and shaken. r²SCAN then relaxed the lowest few there, each with the symmetry that it nearly had, and the best once more with no symmetry and a bond stretched. The lowest, and up to three others that might be lower at this concentration, were then relaxed in this cell. A form with less symmetry is taken only if it's lower by about 0.03 eV. In r²SCAN, a dopant whose valence differs from the replaced atom's began with a moment, and unless one is given lost it, or was lower without it. A hybrid's own relaxation, which wasn't run, might trap a carrier that this leaves free.", "site": "Si 1c, beside 4 Si", "point_group": "-42m", "keeps_the_site's_symmetry": true, "dopant's_move_ang": 0.0, "bonds_ang": ["Si 2.351", "Si 2.351", "Si 2.351", "Si 2.351"], "the_replaced_atom's_bonds_ang": ["Si 2.362", "Si 2.362", "Si 2.362", "Si 2.362"], "atoms_near_the_dopant_ang": ["P 0.000 0.000 0.000", "Si -1.932 0.000 -1.339", "Si 0.000 -1.933 1.339", "Si 0.000 1.932 1.339", "Si 1.932 0.000 -1.339", "Si 0.000 3.876 -0.018", "Si 3.876 0.000 0.018", "Si 0.000 -3.876 -0.018", "Si -3.876 0.000 0.018", "Ge -1.926 -1.952 -2.742", "Ge -1.926 1.952 -2.742", "Ge 1.926 -1.952 -2.742", "Ge -1.952 -1.926 2.742", "Ge 1.926 1.952 -2.742", "Ge -1.952 1.926 2.742", "Ge 1.952 -1.926 2.742", "Ge 1.952 1.926 2.742"], "other_forms": [{"energy_over_it_eV": 0.02, "site": "Si 2g, beside 2 Si and 2 Ge", "point_group": "mm2", "keeps_the_site's_symmetry": true, "dopant's_move_ang": 0.01, "bonds_ang": ["Si 2.343", "Si 2.343", "Ge 2.415", "Ge 2.415"]}], "notes": ["Another site or form lies close, and the other methods might prefer it."]}, "lattice_strain": {"no_result": "It's left out, as this cell's k-mesh is too coarse. "}, "bands": {"method": "Each method is a self-consistent run in VASP 6.6.1 (our patched build) on the structure above, with a Gaussian smearing of 0.08 eV and no spin–orbit coupling. Our own script unfolds its orbitals by projecting them on the host's Bloch states. A doped cell's band edge is where most of the weight of the host's edge state has gone, so the dopant's own states may lie in the gap beyond it. Where the dopant splits degenerate states, an edge or valley is the mean of those that fold onto one k-point of the cell. Changes are from the same cell with no dopant, and an edge's own shift is against the mean potential at the cores of the host's atoms beyond the dopant's neighbours. A share on an atom is that of the weight within all the atoms' spheres. Carriers count as free where over half of their orbital (or 35%, if that gives a whole number of them) lies on the host's few states nearest the edge, or nearly all on its nearest dozen, and the edge itself holds some. Two filled orbitals that share one such state evenly count as one. The plane waves reach 330 eV, with the PAW files Ge_GW, P_GW and Si_GW. The undoped host's Fermi surface for that many carriers comes from fine k-meshes of its primitive cell, in the same method, at 0 K, and gives the rigid bands' values. The unfolded band's shift and slope at 4 pairs of k-points then give the values with the dopant, and those with the same carriers in a uniform background in its place. Those points lie away from the array's Bragg planes, on HSE06's surface for the nearest of 0.5, 1, 2 or 3 carriers in the cell. An ordered array also slows an orbital just by mixing in the host's states that it folds nearby, as a random alloy wouldn't. So the slope is divided by that which the same mixture of up to 14 of the nearest would have in the rigid bands. The Fermi level and the edges keep the array's repulsion between those states, except among nearly level ones, whose mean is taken. The optical mass is ne²/ε₀ωp², with ωp unscreened, so a measured plasma edge lies lower by about √ε∞. It has no enhancement by phonons. None of these functionals has the carriers' dynamical screening, which narrows a real doped crystal's gap, and only the hybrid has part of their exchange. The array folds host states near the conduction edge onto each other, and the dopant's self-consistent potential mixes them. The scattering potential is the root-mean-square matrix element between those that first become nearly level, about 0.20 eV from the edge and 0.40 Å⁻¹ apart, times the cell's volume. Where a second band is nearly level at the same wavevector, the mean includes the element with it too, which may be zero by symmetry. In the Born approximation the rate of scattering between them goes as its square. It isn't a mobility, and says nothing of scattering between other states. It's left out where the dopant mixes them strongly with further levels.", "known_error": "The masses missed our check against measured plasma energies: for 10 pairs of host and dopant, HSE06's median error was 32%, and the meta-GGAs' 19 to 34%. In HSE06, Mo in In₂O₃ got no mass, and counts as a miss. P in Ge was within 1%, Sn in In₂O₃ about 10% too light, C in GaAs 45% too heavy, and Nb in SrTiO₃ 65% too light. Two labs' masses for Al in ZnO themselves differ by a factor of 1.8. The rise of the absorption edge, or of the Fermi level over the valence edge, missed our check: for 10 donors in oxides and GaN, HSE06's was always above the measured one, by a median of 0.24 eV, or 82%, and the meta-GGAs' by 0.23 to 0.29 eV. It had the right order in 39 of the 41 pairs of one lab's samples that differ by over 0.05 eV. The gap's narrowing by carriers missed our check: for Si in β-Ga₂O₃ and Zn in GaAs, HSE06 gave only about 12% of that inferred from measurements, and the meta-GGAs about 5%. In our tests on F in ZnO and Al in Si, a cutoff of 620 eV with finer grids moved the meta-GGAs' change of gap, Fermi level and mass by at most 1%. For Al in 54 atoms of Si, a finer k-mesh moved HSE06's by 3%, 1% and under 1%. The array's shape matters. For 147 dopants in two shapes of cell, scaled to one concentration, r²SCAN's change of gap differed by a median of 0.012 eV (28% of it), and for one in ten by over 0.04 eV, or more than its own size. Between two shapes of cell, for 120 donors and acceptors in r²SCAN, the dopant's effect on the Fermi level differed by a median of 0.006 eV (2% of its depth), and for one in ten by over 0.04 eV (9%). Its effect on the mass differed by under 4% of the mass for nine in ten. ", "r²SCAN, a meta-GGA": {"k_mesh": "3×3×3, through Γ", "spin": "It was run without spin.", "outcome": "Each dopant gives 1 free electron to the host's conduction band, or 1.9×10²⁰ cm⁻³.", "undoped_gap_eV": 0.553, "gap_change_eV": -0.005, "conduction_edge": {"shift_eV": -0.015, "weight_kept_percent": 100, "on_the_dopant_percent": 0.4}, "valence_edge": {"shift_eV": -0.01, "weight_kept_percent": 98, "on_the_dopant_percent": 0.2}, "next_valleys": [{"band": "conduction", "at": "0.33 of the way from Γ to Z", "from_the_edge_when_undoped_eV": 0.189, "change_eV": -0.006}], "free_electrons": {"with_the_dopant": {"fermi_level_above_the_conduction_edge_eV": 0.224, "fermi_level_above_the_valence_edge_eV": 0.772, "optical_mass_in_electron_masses": 0.45, "unscreened_plasma_energy_eV": 0.76}, "undoped_in_a_uniform_background": {"gap_change_eV": 0.001, "fermi_level_above_the_conduction_edge_eV": 0.225, "optical_mass_in_electron_masses": 0.449, "unscreened_plasma_energy_eV": 0.76}, "undoped_with_rigid_bands": {"fermi_level_above_the_conduction_edge_eV": 0.226, "optical_mass_in_electron_masses": 0.449, "optical_mass_by_axis": {"across c": 0.579, "along c": 0.31}, "unscreened_plasma_energy_eV": 0.76, "states_at_the_fermi_level_per_eV_cm3": 2.1e+21}, "rigid_bands'_change_with_spin_orbit_coupling": {"fermi_level's_depth_eV": 0.0, "optical_mass_percent": 0}}, "band_at_the_fermi_surface": {"slope_over_the_undoped_band's": 1.0, "at_each_pair_of_k_points": [0.99, 1.0, 1.0, 1.0], "with_only_the_seven_nearest_put_down_to_the_array": 1.0, "with_the_array's_own_slowing": 0.99, "weight_kept_percent": 99, "on_the_dopant_percent": 0.8, "mostly_in_its_shell": "d", "on_the_replaced_atom_when_undoped_percent": 0.3}, "scattering_potential_for_electrons_eV_ang3": 22.0}, "TASK, a meta-GGA made for band gaps": {"k_mesh": "3×3×3, through Γ", "spin": "It was run without spin.", "outcome": "Each dopant gives 1 free electron to the host's conduction band, or 1.9×10²⁰ cm⁻³.", "undoped_gap_eV": 0.757, "gap_change_eV": -0.013, "conduction_edge": {"shift_eV": -0.025, "weight_kept_percent": 100, "on_the_dopant_percent": 0.4}, "valence_edge": {"shift_eV": -0.011, "weight_kept_percent": 98, "on_the_dopant_percent": 0.2}, "next_valleys": [{"band": "conduction", "at": "0.33 of the way from Γ to Z", "from_the_edge_when_undoped_eV": 0.254, "change_eV": -0.001}], "free_electrons": {"with_the_dopant": {"fermi_level_above_the_conduction_edge_eV": 0.267, "fermi_level_above_the_valence_edge_eV": 1.01, "optical_mass_in_electron_masses": 0.445, "unscreened_plasma_energy_eV": 0.764}, "undoped_in_a_uniform_background": {"gap_change_eV": -0.008, "fermi_level_above_the_conduction_edge_eV": 0.269, "optical_mass_in_electron_masses": 0.444, "unscreened_plasma_energy_eV": 0.765}, "undoped_with_rigid_bands": {"fermi_level_above_the_conduction_edge_eV": 0.267, "optical_mass_in_electron_masses": 0.446, "optical_mass_by_axis": {"across c": 0.611, "along c": 0.289}, "unscreened_plasma_energy_eV": 0.763, "states_at_the_fermi_level_per_eV_cm3": 1.8e+21}}, "band_at_the_fermi_surface": {"slope_over_the_undoped_band's": 1.0, "at_each_pair_of_k_points": [0.99, 1.01, 1.01, 1.0], "with_only_the_seven_nearest_put_down_to_the_array": 1.0, "with_the_array's_own_slowing": 0.99, "weight_kept_percent": 99, "on_the_dopant_percent": 0.8, "mostly_in_its_shell": "d", "on_the_replaced_atom_when_undoped_percent": 0.2}, "scattering_potential_for_electrons_eV_ang3": 25.0}, "LAK, a meta-GGA made for gaps and bonding": {"k_mesh": "3×3×3, through Γ", "spin": "It was run without spin.", "outcome": "Each dopant gives 1 free electron to the host's conduction band, or 1.9×10²⁰ cm⁻³.", "undoped_gap_eV": 0.929, "gap_change_eV": -0.006, "conduction_edge": {"shift_eV": -0.015, "weight_kept_percent": 100, "on_the_dopant_percent": 0.4}, "valence_edge": {"shift_eV": -0.01, "weight_kept_percent": 98, "on_the_dopant_percent": 0.2}, "next_valleys": [{"band": "conduction", "at": "0.33 of the way from Γ to Z", "from_the_edge_when_undoped_eV": 0.156, "change_eV": -0.009}], "free_electrons": {"with_the_dopant": {"fermi_level_above_the_conduction_edge_eV": 0.198, "fermi_level_above_the_valence_edge_eV": 1.121, "optical_mass_in_electron_masses": 0.443, "unscreened_plasma_energy_eV": 0.765}, "undoped_in_a_uniform_background": {"gap_change_eV": 0.002, "fermi_level_above_the_conduction_edge_eV": 0.2, "optical_mass_in_electron_masses": 0.442, "unscreened_plasma_energy_eV": 0.766}, "undoped_with_rigid_bands": {"fermi_level_above_the_conduction_edge_eV": 0.202, "optical_mass_in_electron_masses": 0.442, "optical_mass_by_axis": {"across c": 0.555, "along c": 0.314}, "unscreened_plasma_energy_eV": 0.767, "states_at_the_fermi_level_per_eV_cm3": 2.4e+21}}, "band_at_the_fermi_surface": {"slope_over_the_undoped_band's": 1.0, "at_each_pair_of_k_points": [0.98, 1.0, 1.0, 1.0], "with_only_the_seven_nearest_put_down_to_the_array": 1.0, "with_the_array's_own_slowing": 0.99, "weight_kept_percent": 98, "on_the_dopant_percent": 0.9, "mostly_in_its_shell": "d", "on_the_replaced_atom_when_undoped_percent": 0.3}, "scattering_potential_for_electrons_eV_ang3": 24.0}, "no_result": {"HSE06": "It wasn't run in this cell."}, "agreement": "The methods agree on the number of free carriers. At the undoped lattice the gap changes by no more than 0.01 eV in r²SCAN and LAK, and narrows in TASK. Against the rigid bands', the optical mass changes by no more than 8% in r²SCAN, TASK and LAK."}, "run_times": ["PBEsol relaxation of a doped cell in VASP, 12 runs (64 atoms): 214 to 489 s each on 8 vCPUs (AMD EPYC, Intel Xeon).", "r²SCAN relaxation of a doped cell in VASP (64 atoms): 371 s on 16 vCPUs (Intel Xeon).", "r²SCAN relaxation of a doped cell in VASP, 4 runs (64 to 256 atoms): 568 to 6,447 s each on 32 vCPUs (AMD EPYC, Intel Xeon).", "r²SCAN bands of the doped cell in VASP (256 atoms): 5,454 s on 32 vCPUs (AMD EPYC).", "r²SCAN bands of the undoped cell in VASP (256 atoms): 5,039 s on 32 vCPUs (AMD EPYC).", "r²SCAN bands of the undoped cell with carriers in a uniform background in VASP (256 atoms): 7,293 s on 32 vCPUs (AMD EPYC).", "TASK bands of the doped cell in VASP (256 atoms): 6,843 s on 32 vCPUs (AMD EPYC).", "TASK bands of the undoped cell in VASP (256 atoms): 4,711 s on 32 vCPUs (AMD EPYC).", "TASK bands of the undoped cell with carriers in a uniform background in VASP (256 atoms): 4,710 s on 32 vCPUs (AMD EPYC).", "LAK bands of the doped cell in VASP (256 atoms): 7,357 s on 32 vCPUs (AMD EPYC).", "LAK bands of the undoped cell in VASP (256 atoms): 6,375 s on 32 vCPUs (AMD EPYC).", "LAK bands of the undoped cell with carriers in a uniform background in VASP (256 atoms): 5,990 s on 32 vCPUs (AMD EPYC).", "r²SCAN stress of the doped cell in VASP (256 atoms): 6,980 s on 32 vCPUs (AMD EPYC).", "r²SCAN stress of the undoped cell in VASP (256 atoms): 7,650 s on 32 vCPUs (AMD EPYC)."]}